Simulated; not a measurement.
{"formula": "BaGa2Si2", "space_group": "Cmcm", "property": "plasma frequency and Fermi velocity", "method": {"name": "r²SCAN", "program": "The DFT code and BoltzTraP2 26.3.1", "known_error": "In our tests on 28 metals, its plasma frequencies missed the measured ones by 13% in the median and were mostly too high, most of all in the magnets Fe and FeSn, at 1.7 and 2.6 times the measured."}, "notes": ["BoltzTraP2 interpolated the bands from 2674 irreducible k-points. The sums over the Fermi surface are at 300 K, without spin–orbit coupling. The plasma frequency is Drude's, unscreened. All electrons are taken to have one mean free path λ, which isn't calculated. Correlations that make electrons heavier are left out."], "values": {"plasma_frequency_eV": 2.13, "rms_fermi_velocity_1e5_m_per_s": 5.18, "resistivity_times_mean_free_path_1e-16_ohm_m2": 60.0, "lowest_plasma_frequency_eV": 1.78, "highest_plasma_frequency_eV": 2.42, "resistivity_times_mean_free_path_along_best_axis_1e-16_ohm_m2": 49.5, "resistivity_times_mean_free_path_along_worst_axis_1e-16_ohm_m2": 75.2}, "structure": {"cell": {"a": 4.286, "b": 10.74, "c": 9.963}, "sites": [["Ba", "4c", 0, 0.0855, 0.25], ["Ga", "8f", 0, 0.384, 0.0337], ["Si", "8f", 0, 0.2003, 0.629]], "relaxed_in": "r²SCAN", "starting_structure": "a calculated one from the Alexandria database"}, "ground_state": {"method": "r²SCAN", "program": "dft", "energy_above_hull_meV_per_atom": 10, "magnetic_order": "none"}, "notes_on_the_results": {"notes": ["The plasma frequency is 2.42 eV along a, 2.13 along b and 1.78 along c, with a root mean square of 2.13. On their own k-mesh, these sums have 0.15 states per eV and atom at the Fermi level.", "The resistivity times λ is 49.5 × 10⁻¹⁶ Ω m² along a, 60.6 along b and 75.2 along c, with a harmonic mean of 60.0."]}, "run_times": {"this_property": ["r²SCAN single point with band energies, 10 runs (10 atoms, 192 k-points): from 8 s (bands at 78 k-points) to 29 s (bands at 1,337 k-points) on 16 vCPUs (AMD EPYC), summing to 2.5 min.", "BoltzTraP2, band interpolation and Boltzmann transport, 5 runs (10 atoms): from 4 s (6 bands, 78 irreducible k-points) to 36 s (5 bands, 2,674 irreducible k-points) on 4 vCPUs (AMD EPYC), summing to 56 s.", "Together these used 44 vCPU-minutes."]}}